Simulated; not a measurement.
{"material": "amorphous Ni₇₅P₂₅", "nominal_atomic_percent": {"Ni": 75, "P": 25}, "how_its_cells_were_made": "The learned potential PET-MAD-S 1.6 cooled 6 melts of about 100 atoms (starting temperature 1500 to 1800 K) at 17 to 20 K/ps, with its pressure corrected to DFT's, to 45% of their starting temperature, and then to 300 K in a few ps. VASP, in r²SCAN at one k-point, with collinear spin from a ferromagnetic start, then relaxed each glass's atoms and volume at 0 K. So fast a quench leaves more disorder than a real glass has, and the composition may really crystallise or unmix.", "cell": "Number 3 of 6. One cell's values scatter about the glass's.", "atoms_in_the_cell": {"Ni": 73, "P": 24}, "structure": {"method": "A learned potential's quench, relaxed in r²SCAN by VASP.", "cubic_cell_side_angstrom": 10.144, "positions_angstrom": {"Ni": [[8.92, 9.25, 9.25], [9.33, 6.61, 2.1], [6.17, 9.61, 3.65], [7.53, 1.34, 10.04], [9.4, 4.42, 0.88], [6.01, 9.02, 6.17], [3.44, 6.66, 9.74], [8.75, 9.99, 4.32], [6.51, 7.28, 3.83], [1.34, 2.54, 4.88], [8.47, 9.39, 6.81], [5.75, 5.4, 2.44], [2.4, 8.94, 6.45], [5.2, 0.59, 9.35], [0.2, 8.44, 5.24], [6.16, 9.53, 1.08], [0.31, 8.01, 7.64], [1.95, 0.32, 1.75], [1.15, 9.15, 9.83], [3.45, 5.7, 1.85], [3.49, 6.61, 6.52], [4.64, 2.39, 7.59], [8.05, 8.77, 2.29], [6.35, 2.7, 5.85], [0.17, 1.29, 3.27], [4.06, 4.73, 8.32], [9.6, 5.64, 7.05], [5.68, 5.62, 0.0], [5.53, 3.11, 9.78], [6.15, 6.51, 7.79], [5.91, 2.0, 3.53], [1.74, 5.73, 8.04], [3.93, 3.07, 4.86], [3.6, 9.04, 0.52], [1.27, 2.73, 1.42], [1.94, 4.86, 5.53], [2.6, 1.34, 6.52], [4.48, 3.34, 2.14], [7.89, 5.16, 3.51], [6.67, 0.94, 7.38], [9.97, 6.75, 9.67], [2.36, 0.1, 4.21], [2.9, 0.14, 8.65], [1.66, 7.41, 1.34], [4.25, 5.79, 4.18], [2.23, 3.13, 9.0], [0.56, 0.56, 7.78], [9.08, 1.62, 6.09], [8.09, 3.12, 7.87], [1.59, 5.04, 0.32], [9.87, 2.44, 9.53], [8.2, 2.71, 4.08], [2.09, 6.98, 3.87], [4.24, 0.48, 2.56], [7.69, 0.95, 2.33], [4.63, 0.71, 5.17], [8.01, 5.3, 9.05], [4.38, 8.33, 8.07], [7.15, 3.34, 1.69], [0.6, 3.27, 7.17], [7.68, 4.66, 5.91], [4.86, 7.68, 2.12], [6.68, 8.9, 8.61], [0.43, 8.93, 2.89], [5.19, 4.81, 6.18], [2.44, 4.15, 3.3], [3.51, 1.82, 0.48], [9.75, 0.51, 0.98], [4.15, 8.38, 4.52], [10.12, 3.92, 3.23], [9.99, 6.01, 4.55], [7.56, 7.42, 0.25], [7.78, 7.11, 5.95]], "P": [[7.53, 5.48, 1.23], [3.67, 4.24, 0.26], [8.65, 1.02, 8.24], [5.73, 1.56, 1.27], [7.01, 0.76, 5.16], [2.94, 8.66, 2.68], [5.36, 7.82, 10.03], [0.03, 4.54, 8.91], [9.71, 8.43, 0.96], [2.89, 3.5, 6.85], [8.65, 7.69, 4.03], [8.29, 7.39, 8.08], [2.3, 7.96, 8.5], [9.15, 2.46, 1.81], [0.68, 0.4, 5.56], [1.35, 6.86, 6.06], [1.12, 5.58, 2.41], [5.47, 6.97, 5.71], [2.68, 2.02, 3.07], [1.5, 1.19, 9.89], [5.98, 4.12, 4.17], [9.62, 3.88, 5.39], [4.49, 0.2, 7.22], [6.27, 4.25, 8.0]]}}, "density": {"method": "The volume that VASP's r²SCAN gave after the learned potential's quench.", "known_error": "Against 31 measured amorphous metals it was 3% high on average, and its root-mean-square error in a change was 9%.", "g_per_cm3": 8.0}}